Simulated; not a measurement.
{"formula": "CaAg4Ga2", "space_group": "R-3m", "property": "optical response and colour of a metal", "method": {"name": "r²SCAN", "program": "dft", "known_error": "In our tests on 21 metals, its reflectance near 633 nm missed the measured one by 4 percentage points in the median, but by 19 to 28 in copper, TiN and AuAl₂, and in an earlier test by 38 in VN."}, "notes": ["The spectrum is that of independent particles, without local fields or spin–orbit coupling. The free electrons' damping isn't calculated, but taken as 0.1 eV. The transitions between bands are smeared by 0.1 eV, and their lifetimes, which would smooth peaks and dips, are left out.", "A reflectance is a flat surface's at normal incidence, and the colour is that of its mirror reflection in daylight. They and ε are means over polarisations. The film is free-standing and has that mean ε, and the sunlight is AM1.5G. The sphere is far smaller than the wavelength, and a value for a range is a mean over photon energy.", "r²SCAN puts the filled d bands of Ag too high, so any transitions from them begin too low, in a true metal by some tenths of an eV.", "The lowest plasmon is taken as the first energy at which ε₁ rises through zero with an ε₂ under 2, or under 5 if that zero is sharp. The strongest peak of energy loss can lie far higher."], "structure": {"cell": {"a": 4.539, "c": 23.206}, "sites": [["Ca", "3a", 0, 0, 0], ["Ag", "6c", 0, 0, 0.1385], ["Ag", "6c", 0, 0, 0.4259], ["Ga", "6c", 0, 0, 0.2541]], "relaxed_in": "r²SCAN", "starting_structure": "a calculated one from the Alexandria database"}, "values": {"unscreened_plasma_energy_of_free_electrons_eV": 5.81, "least_unscreened_plasma_energy_over_polarisations_eV": 4.5, "polarisation_of_plasmon_and_onset": "across c", "lowest_plasmon_eV": 7.94, "interband_onset_eV": null, "reflectance_percent": {"450 nm": 68, "550 nm": 81, "633 nm": 84, "650 nm": 84}, "permittivity_at_633_nm": {"ε1": -19, "ε2": 8.8}, "interband_ε2": {"0.5 eV": 86, "0.75 eV": 68, "1 eV": 49, "1.25 eV": 26, "1.5 eV": 18, "2 eV": 7.6, "3 eV": 3.2, "5 eV": 5.4}, "plasmonic_quality_−ε1/ε2_at_633_nm": 2.1, "colour_CIELAB": {"L*": 92, "a*": -2, "b*": 10, "C*": 10}, "sunlight_absorbed_by_an_opaque_piece_percent": 22, "daylight_through_a_10_nm_film_percent": 42, "width_of_hyperbolic_range_eV": 0.0, "absorption_of_a_small_sphere_in_water_um2_per_um3": {"400 to 700 nm": 36, "700 to 1350 nm": 2.4}, "mean_interband_ε2_from_800_to_2500_nm": 48}, "ground_state": {"method": "r²SCAN", "program": "dft", "energy_above_hull_meV_per_atom": 98, "magnetic_order": "none"}, "notes_on_the_results": {"notes": ["The free electrons' plasma energy is 5.81 eV (6.4 across c and 4.5 along c). The plasmon is given for light polarised across c, where the crystal conducts best. That polarisation's ε₁ first rises through zero at 3.43 eV, but with an ε₂ of 5.3 that is too damped to count as a plasmon. The lowest zero that is sharp, or has little loss, is the plasmon at 7.94 eV. By axis, the lowest plasmons are: 7.94 eV (a zero at 3.43 eV is too damped) across c and none under 8 eV (a zero at 4.25 eV is too damped) along c.", "Up to 8 eV, the mean ε₂ of the transitions between bands has a local peak of 6.9 at 4.0 eV. For light polarised across c, the ε₂ of the transitions between bands is already over 1 at 0.3 eV, the lowest energy that is looked at, so no onset is given. A clear window, in which it stays under 1 just above the plasmon, is looked for only where the plasmon lies under 5 eV.", "At 633 nm, depending on the polarisation, it reflects 86% across c and 81% along c, a contrast of 5 points.", "Between 0.5 and 5 eV, a small sphere of it in water absorbs with its most prominent peak at 2.96 eV, where its cross-section for each volume is 90 μm² per μm³ and ε is −2.9 + 3.2i for the polarisation that absorbs most. The sphere's plasmon needs ε₁ near −3.5 and a small ε₂.", "From 4.26 eV to 5.05 eV, ε₁ is negative for one polarisation and positive for another, and that is the widest of several such stretches. But to count as hyperbolic it has to be larger in size than ε₂ in both, and no such range is 0.05 eV wide. Within that stretch it comes nearest at 4.65 eV, where ε is −2.3 + 6.0i across c and 1.7 + 4.5i along c.", "The remaining notes are on the crystal's structure and ground state.", "Another structure of this formula, one from Alexandria in space group P4_2/mnm, lies 47 meV per atom below the crystal."]}, "run_times": {"this_property": ["r²SCAN single point with independent-particle optics (7 atoms, 500 k-points, 103 bands, k·p interpolation between the k-points): 82 s on 4 vCPUs (Intel Xeon)."]}}